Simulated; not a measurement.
{"material": "Au2TiAl", "structure_type": "Heusler", "space_group": "Fm-3m (225)", "method": "Plane-wave PAW DFT, on a perfect, fully ordered crystal. r²SCAN, PBEsol and RPBE each relaxed it at 0 K within its space group, and searched its primitive cell for a lower electronic or magnetic state. Each keeps its own lattice. The main method is r²SCAN, whose lattice and moments any further method takes, with no such search. Spin–orbit coupling is left out unless it's named. The linearised Boltzmann equation was solved with harmonic phonons and their couplings from density-functional perturbation theory. It leaves out thermal expansion, anharmonicity, defects, and scattering by other electrons or by spins. A mean resistivity is that of the mean conductivity. A mean free path is the Fermi surface's ρλ over the resistivity, unless it's weighted by the current.", "lab_check": "This method missed its lab check. At room temperature the main method differed from the measured phonon-limited resistivities of 10 compounds by a factor of 1.6 on average (7 too low). Studies of one compound can differ by 70%. It differed from 16 less certain values, most of which include defects' resistance, by a factor of 1.9 on average (15 too low).", "conventional_cell_by_method": {"r²SCAN": {"a_A": 6.4121}, "PBEsol": {"a_A": 6.377}, "RPBE": {"a_A": 6.5081}}, "primitive_cell_in_r²SCAN": {"vectors_A": [[0.0, 3.2061, 3.2061], [3.2061, 0.0, 3.2061], [3.2061, 3.2061, 0.0]], "fractional_sites": [["Ti", 0.5, 0.5, 0.5], ["Al", 0.0, 0.0, 0.0], ["Au", 0.75, 0.75, 0.75], ["Au", 0.25, 0.25, 0.25]]}, "doubts": ["Some of these results are doubtful; see the notes after them."], "by_method": {"RPBE": {"resistivity_uohm_cm": {"295 K": 51.5, "373 K": 65.0, "673 K": 114.0}, "at_295_K": {"mean_free_path_nm": 2.57, "current_weighted_mean_free_path_nm": 2.77}, "on_the_0_K_Fermi_surface": {"electron_phonon_coupling": 0.739, "transport_coupling": 0.887, "log_mean_phonon_meV": 5.9, "squared_plasma_energy_eV2": 19.0}}}, "no_result_at_295_K": {"r²SCAN": "Its harmonic phonons have imaginary modes, of up to 2.5i meV, beside which the resistivity has no converged value. With any such modes left out, the bulk's mean came to 59.2 µΩ cm at 295 K, which may be far off.", "PBEsol": "Its harmonic phonons have imaginary modes, of up to 3.3i meV, beside which the resistivity has no converged value. With any such modes left out, the bulk's mean came to 60.9 µΩ cm at 295 K, which may be far off.", "r²SCAN with spin–orbit coupling": "Its harmonic phonons have imaginary modes, of up to 3.5i meV, beside which the resistivity has no converged value. With any such modes left out, the bulk's mean came to 76.9 µΩ cm at 295 K, which may be far off."}, "no_result_at_373_K": {"r²SCAN": "Its harmonic phonons have imaginary modes, of up to 2.4i meV, beside which the resistivity has no converged value. With any such modes left out, the bulk's mean came to 75.1 µΩ cm at 373 K, which may be far off.", "PBEsol": "Its harmonic phonons have imaginary modes, of up to 3.3i meV, beside which the resistivity has no converged value. With any such modes left out, the bulk's mean came to 76.9 µΩ cm at 373 K, which may be far off.", "r²SCAN with spin–orbit coupling": "Its harmonic phonons have imaginary modes, of up to 3.4i meV, beside which the resistivity has no converged value. With any such modes left out, the bulk's mean came to 97.4 µΩ cm at 373 K, which may be far off."}, "no_result_at_673_K": {"r²SCAN": "Its harmonic phonons have imaginary modes, of up to 2.1i meV, beside which the resistivity has no converged value. With any such modes left out, the bulk's mean came to 135 µΩ cm at 673 K, which may be far off.", "PBEsol": "Its harmonic phonons have imaginary modes, of up to 3.1i meV, beside which the resistivity has no converged value. With any such modes left out, the bulk's mean came to 138 µΩ cm at 673 K, which may be far off.", "r²SCAN with spin–orbit coupling": "Its harmonic phonons have imaginary modes, of up to 3.2i meV, beside which the resistivity has no converged value. With any such modes left out, the bulk's mean came to 175 µΩ cm at 673 K, which may be far off."}, "mean_resistivity_at_295_K": {"over_copper's_in_the_same_functional": {"RPBE": 27.6}}, "notes_on_the_results": {"doubts": ["In RPBE the program warned that its phonons hadn't converged with their meshes.", "Its lattice has imaginary harmonic phonons at 295 K in r²SCAN, PBEsol and r²SCAN with spin–orbit coupling, of up to 3.5i meV. Whether the real crystal keeps this structure wasn't calculated.", "By 673 K its mean free path is as short as 1.2 nm, or a few atomic spacings, where the Boltzmann equation is unreliable."]}, "run_times": ["r²SCAN relaxation of the crystal, with a search for lower electronic states, in the DFT code (4 atoms): 152 s on 32 vCPUs (AMD EPYC).", "PBEsol relaxation of the crystal, with a search for lower electronic states, in the DFT code (4 atoms): 25 s on 32 vCPUs (AMD EPYC).", "RPBE relaxation of the crystal, with a search for lower electronic states, in the DFT code (4 atoms): 29 s on 32 vCPUs (AMD EPYC).", "r²SCAN phonons and phonon-limited resistivity, in the DFT code, 3 runs (4 atoms): 270 to 2,111 s each on 32 vCPUs (AMD EPYC, Intel Xeon).", "PBEsol phonons and phonon-limited resistivity, in the DFT code, 2 runs (4 atoms): 158 to 255 s each on 32 vCPUs (AMD EPYC).", "RPBE phonons and phonon-limited resistivity, in the DFT code, 2 runs (4 atoms): 268 to 284 s each on 32 vCPUs (AMD EPYC).", "r²SCAN with spin–orbit coupling phonons and phonon-limited resistivity, in the DFT code, 2 runs (4 atoms): 1,149 to 1,597 s each on 32 vCPUs (AMD EPYC)."]}